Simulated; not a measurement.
{"what": "Modifying a surface, as before an etch: added S, on bare Cu(100)", "coverage": "8 S atoms in the cell, which is 7.9 per nm², or 1/2 for each (1×1) cell of the unreconstructed face", "series": "The coverage changes, through 1, 4, 8, 12 and 16 in the cell.", "method": "Plane-wave PAW DFT in our DFT code, with a smooth cutoff centred on 570 eV, a Γ-centred 3×3 mesh, a dipole correction, and Gaussian smearing of 0.2 eV, extrapolated to zero. Slabs and gases were relaxed in r²SCAN+rVV10. RPBE and rev-vdW-DF2 are single points on the r²SCAN+rVV10 structures and lattice, and of those only rev-vdW-DF2 has dispersion. The cell keeps the untreated lattice, so a modified layer can be strained. Energies have no zero-point, thermal or spin–orbit terms, and none is a barrier. Each slab's energy had a search for lower electronic states, spin-polarised ones included. Each gas is the lowest of a few shapes, in each functional's own lowest spin, which needn't be the measured ground state.", "starting_surface": "Cu₈₀, over 101.4 Å². The slab was cut from the bulk crystal, with 5 atomic layers. The lowest 2 are held at the bulk's places.", "search": "Basin hopping with short anneals, on the learned potentials PET-MAD-XS and PET-MAD-S (1.6), which have no spin, tried 15,414 structures, with the added atoms on the surface, in its bonds and beneath it. The lowest structures on like materials and with other added elements were also tried here, first on a learned potential. The surface's own atoms could move, but none was added or lost. A structure didn't count if a molecule had come off, if two like added atoms had bonded, if one lay among the held atoms, or if it stood over 6 Å above the starting top. DFT calculated 18 of them and relaxed 4, with PET-MAD-S choosing the optimiser's steps. DFT ranked them without spin, apart from the few that had a search for lower states, and then tried 14 of the others again with spin. The lowest in this cell needn't be the real surface's form, nor one that it can reach.", "known_errors": "This kind's check against measurements passed for structures, and missed for energies and levels. In r²SCAN+rVV10, 25 bond lengths of adatoms on metals, Si and Ge were off by a mean 1.3% (0.03 Å), and the commonest site was right in all 30 layers, though for I on Ni(100) the lowest structure was a rebuilt one, and not the measured overlayer. It overbound H, O, Cl and I on metals by a mean 12% of the bond to the free atom (0.41 eV in 14 cases, against a mark of 8%), and by 28% in the four with a halogen. On those 14, rev-vdW-DF2 erred by 12% and RPBE by 5%. They take the lowest calculated coverage, which can be below the measured one. In r²SCAN+rVV10, eight changes of a work function, ionisation energy or electron affinity were off by a mean 38% (0.51 eV, against a mark of 25%), and 11 of 12 measured signs were right. The largest error was 87% (2.6 eV), for O on diamond, where the search found a rebuilt layer that the real surface needn't have. Against nine measured enthalpies of reactions among main-group gases, the bare electronic energies were off by a mean 2% (0.16 eV) in r²SCAN+rVV10, 8% in RPBE, 5% in rev-vdW-DF2 and 2% in HSE06. Against four of tungsten's fluorides, which also lack spin–orbit coupling, r²SCAN+rVV10 overbound by a mean 7% (0.9 eV). Removal energies haven't been checked against measurements, and aren't etch rates. They can jump by several eV between coverages, with how well the hole heals. Of about 1,600 whose remaining atoms another calculation also reached, a fifth were over 10% lower with the rest in its lowest known form. RPBE's removal energies can be far below the others'. In one test each on Si, TiN and HfO₂, relaxing the slabs in RPBE at its own volume raised them by 1, 5 and 19% (up to 0.65 eV), which closed under a fifth of that difference. A second search, twice as hard and from another seed, ended over 0.05 eV a cell above or below the first in 3 of 78 plain overlayers, and in 33 of 76 rebuilt layers. Those 33 differed by a median 3% of the mean reaction energy (0.04 eV), and four by over 10%. On the same structures and one k-point, VASP differed from our DFT code by a mean 0.7% in both 173 reaction energies (0.01 eV) and 100 removal energies (0.03 eV).", "lowest_structure_in_r²SCAN+rVV10": "The added atoms lie on the surface, and break none of its back bonds.", "reaction_energies_eV (negative is downhill)": [{"reaction": "1/2 S₂(g) → S(surface)", "mean_from_the_starting_surface": {"r²SCAN+rVV10": -2.28, "RPBE": -1.42, "rev-vdW-DF2": -1.98}, "methods_on_its_sign": "they agree", "mean_from_4_to_8_in_the_cell": {"r²SCAN+rVV10": -1.66, "RPBE": -0.81, "rev-vdW-DF2": -1.43}}, {"reaction": "S(g) → S(surface)", "mean_from_the_starting_surface": {"r²SCAN+rVV10": -4.7, "RPBE": -3.76, "rev-vdW-DF2": -4.45}, "methods_on_its_sign": "they agree"}, {"reaction": "H₂S(g) → S(surface) + H₂(g)", "mean_from_the_starting_surface": {"r²SCAN+rVV10": -1.46, "RPBE": -0.66, "rev-vdW-DF2": -1.22}, "methods_on_its_sign": "they agree"}], "taking_off_an_atom": {"about": "The energy to take one atom of the surface into the gas, alone or with ligands from within 5 Å. PET-MAD-S ranked up to 12 unlike atoms that have enough within that reach, mostly with only their own and the nearest others, and DFT relaxed what the easiest of those left behind. That had no further search, so each value is an upper bound on its reaction's energy in this cell. A lone atom was taken from a modified site. Bonds and moves are net changes, since a like atom can drop into the hole. Only these products were tried.", "from_this_surface": [{"leaves_as": "Cu(g)", "its_unpaired_electrons_in_r²SCAN+rVV10": 1, "energy_eV": {"r²SCAN+rVV10": 5.0, "RPBE": 3.54, "rev-vdW-DF2": 4.24}, "methods_on_the_sign": "they agree", "bonds_cut": {"Cu–Cu": 8, "Cu–S": 2}, "net_bonds_gained_by_the_rest": {"Cu–S": 3}, "atoms_tried": 1, "largest_move_of_the_rest_Å": 2.1}], "from_the_starting_surface": [{"leaves_as": "Cu(g)", "its_unpaired_electrons_in_r²SCAN+rVV10": 1, "energy_eV": {"r²SCAN+rVV10": 4.73, "RPBE": 3.5, "rev-vdW-DF2": 4.13}, "methods_on_the_sign": "they agree", "bonds_cut": {"Cu–Cu": 8}, "atoms_tried": 1, "largest_move_of_the_rest_Å": 0.03}]}, "the_modified_layer": {"about": "All in r²SCAN+rVV10, as means over each group. For the surface's own atoms, two numbers are the values before and after the modification. Bonds are judged by distance. A back bond joins two of the starting surface's atoms, other than H and terminal groups, and counts as broken once it's 25% longer or another atom has gone into it. ICOHP (more negative for a stronger covalent bond, and not a bond energy) and the bond order ICOBI come from our DFT code's own, still provisional projection, and compare only between bonds of the same elements. Bader's charges are left out where their basins are in doubt. Löwdin's depend on the projection, and show only trends.", "added_atoms": [{"atoms": "8 S, bonded to 4 Cu", "height_over_those_Å": 1.37, "Bader_charge_e": -0.57, "Löwdin_charge_e": -0.6, "S–Cu": {"length_Å": 2.245, "ICOHP_eV": -2.01, "ICOBI": 0.28}}], "lowest_and_highest_added_atom_over_the_starting_top_Å": [1.43, 1.43], "mean_distance_to_the_nearest_like_added_atom_Å": {"S": 3.56}, "the_surface's_atoms": [{"atoms": "16 Cu, bonded to 2 S of the added atoms", "rise_Å": 0.06, "Bader_charge_e": [-0.02, 0.28], "change_of_Löwdin_charge_e": 0.36, "back_bonds_an_atom": {"before": 8.0, "kept": 8.0}, "kept_back_bonds": {"to": "Cu", "length_Å": [2.499, 2.529], "ICOHP_eV": [-0.91, -0.73], "ICOBI": [0.129, 0.096]}}], "broken_back_bonds_in_the_cell": 0}, "levels_eV": {"work_function_before_and_after": {"r²SCAN+rVV10": [4.59, 5.83], "RPBE": [4.34, 5.52], "rev-vdW-DF2": [4.76, 5.81]}, "its_change": {"r²SCAN+rVV10": 1.24, "RPBE": 1.18, "rev-vdW-DF2": 1.05}}, "other_structures": {"others_that_r²SCAN+rVV10_relaxed_to_within_0.01_to_0.2_eV_a_cell": 0, "some_with_other_sites_or_bonds (which needn't be the next lowest)": [{"r²SCAN+rVV10_energy_above_this_one_eV_a_cell": 0.34, "added_atoms": "3 S bonded to 4 Cu; 2 S bonded to 5 Cu; 2 S bonded to 8 Cu; 1 S bonded to 3 Cu. Broken bonds of the surface's own: 15. New ones: 6."}, {"r²SCAN+rVV10_energy_above_this_one_eV_a_cell": 1.19, "added_atoms": "5 S bonded to 4 Cu; 1 S bonded to 5 Cu; 1 S bonded to 6 Cu; 1 S bonded to 6 Cu, with at least one of those over 0.6 Å above it. Broken bonds of the surface's own: 33. New ones: 16."}, {"r²SCAN+rVV10_energy_above_this_one_eV_a_cell": 1.53, "added_atoms": "5 S bonded to 5 Cu; 2 S bonded to 4 Cu; 1 S bonded to 6 Cu, with at least one of those over 0.6 Å above it. Broken bonds of the surface's own: 27. New ones: 8."}]}, "structure": {"about": "Relaxed in r²SCAN+rVV10, in Cartesian Å, and without its 32 deepest atoms.", "cell": [[10.07, 0.0, 0.0], [0.0, 10.07, 0.0], [0.0, 0.0, 27.0]], "added": ["S 7.55 10.07 10.52", "S 7.55 5.03 10.52", "S 2.52 5.03 10.52", "S 5.04 7.55 10.52", "S 5.04 2.52 10.52", "S 0.00 2.52 10.52", "S 0.00 7.55 10.52", "S 2.52 10.07 10.52"], "others": ["Cu 6.29 6.29 9.15", "Cu 3.78 6.29 9.15", "Cu 6.29 1.26 9.15", "Cu 8.81 1.26 9.15", "Cu 3.78 1.26 9.15", "Cu 3.78 3.78 9.15", "Cu 6.29 8.81 9.15", "Cu 8.81 3.78 9.15", "Cu 1.26 8.81 9.15", "Cu 6.29 3.78 9.15", "Cu 8.81 6.29 9.15", "Cu 8.81 8.81 9.15", "Cu 1.26 6.29 9.15", "Cu 1.26 1.26 9.15", "Cu 1.26 3.78 9.15", "Cu 3.78 8.81 9.15", "Cu 5.04 2.52 7.35", "Cu 5.04 7.55 7.35", "Cu 7.55 5.03 7.35", "Cu 7.55 10.07 7.35", "Cu 0.00 7.55 7.35", "Cu 0.00 2.52 7.35", "Cu 2.52 5.03 7.35", "Cu 2.52 10.07 7.35", "Cu 5.04 5.04 7.32", "Cu 5.04 0.00 7.32", "Cu 7.55 7.55 7.32", "Cu 7.55 2.52 7.32", "Cu 0.00 5.03 7.32", "Cu 0.00 10.07 7.32", "Cu 2.52 7.55 7.32", "Cu 2.52 2.52 7.32", "Cu 3.78 3.78 5.56", "Cu 3.78 8.81 5.56", "Cu 6.29 3.78 5.56", "Cu 8.81 3.78 5.56", "Cu 1.26 3.78 5.56", "Cu 1.26 6.29 5.56", "Cu 1.26 1.26 5.56", "Cu 3.78 6.29 5.56", "Cu 3.78 1.26 5.56", "Cu 6.29 6.29 5.56", "Cu 6.29 8.81 5.56", "Cu 6.29 1.26 5.56", "Cu 8.81 6.29 5.56", "Cu 8.81 8.81 5.56", "Cu 8.81 1.26 5.56", "Cu 1.26 8.81 5.56"]}, "run_times": ["r²SCAN+rVV10 relaxation of the starting surface in our DFT code, with other functionals' single points (80 atoms): 1,246 s on 16 vCPUs (AMD EPYC).", "r²SCAN+rVV10 relaxations of a gas in our DFT code, with other functionals' single points, 5 runs (1 to 3 atoms): 29 to 671 s each on 8 vCPUs (AMD EPYC).", "relaxations with the treatment undone, on the learned potential PET-MAD-S (1.6): 36 s on 32 vCPUs (AMD EPYC).", "r²SCAN+rVV10 relaxations of the surfaces that products leave behind, in our DFT code, with other functionals' single points, 2 runs (79 to 87 atoms): 640 to 2,193 s each on 32 vCPUs (AMD EPYC, Intel Xeon).", "basin hopping on the learned potentials PET-MAD-XS and PET-MAD-S (1.6), 2 runs (88 atoms): 1,269 to 1,373 s each on 16 vCPUs (AMD EPYC, Intel Xeon).", "r²SCAN+rVV10 relaxations of a coverage's candidates in our DFT code, with other functionals' single points, 3 runs (88 atoms): 2,675 to 4,430 s each on 32 vCPUs (AMD EPYC, AMD EPYC 9755, Intel Xeon).", "relaxations with a learned potential, and not DFT, 2 runs (88 atoms): 1 to 2 s each on one shared H100."]}